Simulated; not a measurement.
{"formula": "Nb4Fe2In5", "space_group": "P2/m", "property": "magnetic ground state among collinear orders", "method": {"name": "r²SCAN", "program": "dft", "known_error": "On metals of V to Ni other than oxides and halides in our tests, it told rightly whether a magnet has a net moment or is an antiferromagnet in 82 of 96, made strong magnets' net moments 14% too large on average, and gave moments to 13 of 22 that have no magnetic order. Its competing phases and elements may have used any of our builds. Put on one zero, their energies agreed within 0.13 meV per atom in nine of ten, but about one magnetic run in fifty ended in another state."}, "notes": ["The moments are spins alone, and a site's is that within a sphere whose radius is about 0.4 of its atom's shortest bond.", "A label such as Nb1 counts that element's sites, in the structure's order.", "r²SCAN puts the magnetic metals Cr, Fe and Co too low in energy beside many of their compounds, so one that has been made can seem unstable, most of all where that element is among its competing phases.", "Plain r²SCAN's moments in the antiferromagnetic metals that we tested were about right where the measured ones are large, but 1 to 2 μB too high where those are about 2 μB or less. Plain r²SCAN also gives moments, small or large, to many metals that have no magnetic order."], "caution": "Some of these results are doubtful; see the notes after them.", "structure": {"cell": {"a": 7.331, "b": 3.123, "c": 9.003, "beta": 94.89}, "sites": [["Nb", "2m", 0.3127, 0, 0.1553], ["Nb", "2m", 0.2952, 0, 0.5613], ["Fe", "2n", 0.4288, 0.5, 0.3669], ["In", "1b", 0, 0.5, 0], ["In", "2n", 0.0411, 0.5, 0.3329], ["In", "2n", 0.3441, 0.5, 0.8597]], "relaxed_in": "r²SCAN", "starting_structure": "a calculated one from the Alexandria database"}, "values": {"magnetic_order": "antiferromagnetic", "kind_of_order_is_decided_in_this_method": true, "net_moment_μB_per_formula_unit": 0.0, "site_moments_μB": {"Nb1": [0.11, -0.11], "Nb2": [0.09, -0.09], "Fe": [2.02, -2.02]}, "list_of_orders": [{"order": "the ground state's order (spins opposed in all of the Fe–Fe pairs at 2.54 Å, all at 6.78 Å and none at 6.94 Å)", "energy_meV_per_magnetic_atom": -53}, {"order": "spins opposed in all of the Fe–Fe pairs at 2.54 Å, all at 6.78 Å and all at 6.94 Å", "energy_meV_per_magnetic_atom": -52}, {"order": "spins opposed in all of the Fe–Fe pairs at 2.54 Å, none at 6.78 Å and none at 6.94 Å", "energy_meV_per_magnetic_atom": -51}, {"order": "spins opposed in all of the Fe–Fe pairs at 2.54 Å, none at 6.78 Å and all at 6.94 Å", "energy_meV_per_magnetic_atom": -49}, {"order": "parallel spins", "energy_meV_per_magnetic_atom": 0}]}, "ground_state": {"method": "r²SCAN", "program": "dft", "energy_above_hull_meV_per_atom": 75}, "notes_on_the_results": {"notes": ["By their coarse meshes of k-points, the list's energies can be several meV off.", "Spins are opposed in all of the Fe–Fe pairs at 2.53 Å and in none at 3.12 Å. The spins form (1 0 −2) layers 1.6 to 2.4 Å apart, two up and two down.", "This is the lowest state found from 22 collinear starts. The list's distances and energies, per Fe, are from rougher runs with fewer k-points, on the structure relaxed from parallel spins. With the two compared states relaxed and with the full k-points, this state lies 60 meV per Fe below parallel spins. The list leaves out further states, from +0.4 up."]}}